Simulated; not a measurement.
{"formula": "Ca2Zn(BO3)2", "space_group": "C2/m", "property": "band gap", "method": {"name": "HSE06, without phonons or spin–orbit coupling, but for the values that name the coupling", "program": "dft"}, "notes": ["Coordinates of k are in the reciprocal axes of the conventional cell."], "values": {"band_gap_eV": 6.02, "gap_type": "indirect", "valence_top_at": "zone-boundary point k = (1, 0, 0)", "conduction_bottom_at": "Γ", "least_direct_gap_eV": 6.08, "least_direct_gap_at": "Γ", "band_gap_with_spin_orbit_eV": 6.01}, "structure": {"cell": {"a": 8.758, "b": 5.039, "c": 5.874, "beta": 117.71}, "sites": [["Ca", "4i", 0.2033, 0, 0.6842], ["Zn", "2a", 0, 0, 0], ["B", "4i", 0.4515, 0, 0.2409], ["O", "4i", 0.2772, 0, 0.1387], ["O", "8j", 0.0449, 0.2658, 0.2912]], "relaxed_in": "r²SCAN", "starting_structure": "a calculated one from the Open Quantum Materials Database"}, "ground_state": {"method": "r²SCAN", "program": "dft", "energy_above_hull_meV_per_atom": 44, "band_gap_eV": 4.82, "magnetic_order": "none"}, "notes_on_the_results": {"notes": ["The gap with spin–orbit coupling is HSE06's, less the 0.01 eV that the coupling takes from the gap in r²SCAN on this structure."], "on_the_method": {"known_error": "In our tests on 19 crystals other than halides to which it gave over 6 eV, HSE06 missed the measured gap, mostly an edge of absorption, by 0.65 eV on average, and was usually too narrow."}}, "run_times": {"this_property": ["HSE06 single point with band energies (11 atoms, 48 k-points, bands at 4 k-points): 8 s on 16 vCPUs (AMD EPYC).", "r²SCAN+SOC single point with band energies (11 atoms, 100 k-points, with a search for the band edges over many further k-points): 9 s on 16 vCPUs (AMD EPYC).", "Together these used 4.5 vCPU-minutes.", "Of these, the runs added for a study of the band edges with spin–orbit coupling (methods run: r²SCAN+SOC) used 2.4 vCPU-minutes.", "A calculation may also rest on runs that weren't added for it."]}}